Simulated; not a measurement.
{"formula": "Cs3Ga2F9", "space_group": "P6_3/mmc", "property": "dielectric response", "method": {"name": "r²SCAN perturbation theory, at 0 K", "program": "dft", "known_error": "In our tests against measurements, in r²SCAN, electronic permittivities of main-group and closed-shell compounds were typically 4% too high (65 crystals), and static ones under 20 were 4% off (85, mostly measured at room temperature)."}, "notes": ["The indices and the reflectance, at normal incidence, hold well below the gap and above the vibrations, and the polarisability is by Clausius and Mossotti's relation. A single permittivity is a mean over directions, and the single index and the reflectance follow from the mean electronic permittivity. The principal indices are listed lowest first, and the birefringence is their spread.", "Tensors have x along a and y in the plane of a and b, and a Born tensor is that of the atom at its site's listed position, with a row for each direction of the field. An element's sites are numbered in the structure's order.", "The listed frequencies are harmonic, at Γ and transverse, with each degenerate set given once. Stability away from Γ wasn't calculated.", "The remaining notes are on the crystal's structure and ground state.", "The gap of a halide in r²SCAN is typically 25 to 35% too narrow, by our tests."], "values": {"static_permittivity": 6.5, "electronic_permittivity": 2.2, "ionic_permittivity": 4.3, "refractive_index": 1.48, "principal_refractive_indices": [1.48, 1.484, 1.484], "birefringence": 0.004, "reflectance_below_the_gap": 0.038, "electronic_polarisability_Å3_per_formula_unit": 17.3, "static_permittivity_tensor": [[6.1, 0, 0], [0, 6.1, 0], [0, 0, 7.3]], "electronic_permittivity_tensor": [[2.2, 0, 0], [0, 2.2, 0], [0, 0, 2.19]], "born_charges_e": [{"site": "Cs1", "mean": 1.33, "tensor": [[1.35, 0, 0], [0, 1.35, 0], [0, 0, 1.3]]}, {"site": "Cs2", "mean": 1.36, "tensor": [[1.4, 0, 0], [0, 1.4, 0], [0, 0, 1.27]]}, {"site": "Ga", "mean": 2.85, "tensor": [[2.76, 0, 0], [0, 2.76, 0], [0, 0, 3.02]]}, {"site": "F1", "mean": -1.09, "tensor": [[-0.9, 0, 0], [0, -1.11, 0], [0, 0, -1.25]]}, {"site": "F2", "mean": -1.08, "tensor": [[-0.94, 0, 0], [0, -1.28, 0.22], [0, 0.24, -1.02]]}], "infrared_active_frequencies_cm-1": [62, 65, 82, 96, 158, 222, 226, 302, 348, 382, 532, 550], "permittivity_that_each_adds": [0.98, 0.58, 0.09, 1.33, 0.1, 0.07, 0.45, 0.3, 0.0, 0.16, 0.21, 0.03], "other_optical_frequencies_cm-1": [35, 39, 46, 53, 56, 61, 62, 71, 86, 89, 93, 93, 93, 94, 119, 125, 146, 149, 152, 189, 189, 197, 209, 211, 212, 213, 287, 295, 302, 305, 306, 310, 348, 430, 470, 470, 525, 528, 528, 560, 573, 577], "highest_polar_longitudinal_frequency_cm-1": 573}, "structure": {"cell": {"a": 6.309, "c": 14.702}, "sites": [["Cs", "2c", "1/3", "2/3", 0.25], ["Cs", "4f", "1/3", "2/3", 0.5665], ["Ga", "4e", 0, 0, 0.1533], ["F", "6h", 0.8695, 0.739, 0.25], ["F", "12k", 0.1481, 0.2962, 0.0955]], "relaxed_in": "r²SCAN", "starting_structure": "a calculated one from the Materials Cloud three-dimensional crystals database, as copied in the data set Massive Atomic Diversity"}, "ground_state": {"method": "r²SCAN", "program": "dft", "energy_above_hull_meV_per_atom": 0, "magnetic_order": "none"}, "notes_on_the_results": {"notes": ["Of the 4.30 that the ions add to the mean permittivity, 1.33 comes from the vibration at 96 cm⁻¹ (kinetic energy 52% Cs, 29% F and 20% Ga), 0.98 from that at 62 cm⁻¹ (68% Cs, 19% F and 13% Ga) and 0.58 from that at 65 cm⁻¹ (91% Cs). The polar vibrations' mean frequency, weighted by what each adds and taken over inverse squares, is 87 cm⁻¹.", "The lowest optical vibration's kinetic energy is 51% Cs, 27% F and 21% Ga, and the highest one's 86% F and 14% Ga.", "The structure's symmetry forbids piezoelectricity."]}, "run_times": {"this_property": ["r²SCAN DFPT Γ-point phonons, permittivity and Born charges with their ground state (28 atoms, 32 k-points, further k-points of its own for the field's response): 65 s on 16 vCPUs (AMD EPYC)."]}}